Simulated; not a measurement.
{"formula": "Ba5Bi2O2", "space_group": "P4/mmm", "property": "effective masses", "method": {"name": "r²SCAN+rVV10 without spin–orbit coupling or phonons, as the bare bands' conductivity masses, averaged over each edge's carriers at 300 K", "program": "The DFT code and BoltzTraP2 26.3.1", "known_error": "In our tests on two lead chalcogenides, of whose gaps spin–orbit coupling takes much, masses without it were about four times the measured ones or more."}, "notes": ["A carrier's mass is the harmonic mean over directions.", "The distance to the next band is the least at one k-point, among the states within 0.1 eV of the edge.", "The remaining notes are on the crystal's structure and ground state.", "Without spin–orbit coupling, the gap in r²SCAN+rVV10 of a compound of Pb, Bi or Po can be far wider than the real one, as it is in PbTe and Bi₂Te₃.", "With spin–orbit coupling a gap in r²SCAN+rVV10 is usually too narrow, so it needn't be nearer the real one than the gap without."], "caution": "Some of these results are doubtful; see the notes after them.", "structure": {"cell": {"a": 5.362, "c": 10.604}, "sites": [["Ba", "1a", 0, 0, 0], ["Ba", "4i", 0, 0.5, 0.2801], ["Bi", "1c", 0.5, 0.5, 0], ["Bi", "1d", 0.5, 0.5, 0.5], ["O", "2g", 0, 0, 0.2409]], "relaxed_in": "r²SCAN+rVV10", "starting_structure": "a calculated one from the Alexandria database"}, "values": {"electron_mass_mₑ": 0.26, "electron_masses_by_direction_mₑ": {"in the ab plane": 0.48, "along c": 0.13}, "electron_density_of_states_mass_mₑ": 0.28, "effective_density_of_conduction_states_at_300_K_per_cm3": 3.7e+18, "conduction_bottom_at": "Γ", "distance_to_the_next_conduction_band_eV": 0.57, "hole_mass_mₑ": 0.29, "hole_masses_by_direction_mₑ": {"in the ab plane": 0.24, "along c": 0.54}, "hole_density_of_states_mass_mₑ": 0.51, "effective_density_of_valence_states_at_300_K_per_cm3": 9e+18, "valence_top_at": "Γ", "distance_to_the_next_valence_band_eV": 0.0}, "ground_state": {"method": "r²SCAN+rVV10", "program": "dft", "energy_above_hull_meV_per_atom": 42, "magnetic_order": "none"}, "notes_on_the_results": {"notes": ["Spin–orbit coupling, which is left out, takes much of HSE06's gap, so the real masses may be far from these, and even several times lighter.", "Two bands meet at the valence top.", "Spin–orbit coupling may invert these bands, which would make these masses false."]}, "run_times": {"this_property": ["r²SCAN+rVV10 single point with band energies (9 atoms, 64 k-points, bands at 30 k-points): 14 s on 4 vCPUs (AMD EPYC).", "r²SCAN+rVV10 single point with band energies, 5 runs (9 atoms, 64 k-points): from 8 s (bands at 82 k-points) to 20 s (bands at 320 k-points) on 16 vCPUs, summing to 59 s.", "BoltzTraP2, band interpolation and Boltzmann transport (9 atoms, 4 bands, 318 irreducible k-points): 5 s on 4 vCPUs (AMD EPYC).", "Together these used 17 vCPU-minutes."]}}